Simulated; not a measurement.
{"formula": "Hf3Si2", "space_group": "P4/mbm", "property": "relaxed structure and ground state", "method": {"name": "rev-vdW-DF2", "program": "VASP 6.6.1", "in_general": "The crystal is relaxed with density functional theory in VASP, a plane-wave PAW code, using rev-vdW-DF2, a nonlocal van der Waals functional, with spin. DFT starts from a learned potential's guess (PET-MAD or PET-OMat) where that lies near the starting structure, and from the starting structure too where the guess goes far. A few collinear magnetic orders are tried wherever a moment survives, and the relaxation keeps the starting symmetry unless such an order lowers it. All this is at 0 K, for perfectly ordered crystals, without zero-point energy, spin–orbit coupling or a Hubbard U. VASP gives the energies, forces and stresses, and our own optimiser moves the atoms and the cell, with the stress corrected for the finite cutoff."}, "structure": {"cell": {"a": 7.01, "c": 3.633}, "sites": [["Hf", "2a", 0, 0, 0], ["Hf", "4h", 0.174, 0.674, 0.5], ["Si", "4g", 0.376, 0.876, 0]], "relaxed_in": "rev-vdW-DF2", "starting_structure": "a calculated one from the Materials Project", "before_relaxation": {"space_group": "P4/mbm", "cell": {"a": 6.99, "c": 3.663}, "sites": [["Hf", "2a", 0, 0, 0], ["Hf", "4h", 0.1732, 0.6732, 0.5], ["Si", "4g", 0.3764, 0.8764, 0]]}}, "values": {"volume_Å3_per_atom": 17.86, "density_g_per_cm3": 11.0, "formation_energy_eV_per_atom": -0.792, "band_gap_eV": 0.0, "magnetic_order": "none"}, "notes_on_the_results": {"notes": ["Relaxed Hf₃Si₂: space group P4/mbm, 10 atoms in the primitive cell, 17.86 Å³ per atom, 11.00 g/cm³", "Neighbours: Hf1 has 4 Si at 2.78 Å and 10 Hf (8 at 3.16 and 2 at 3.63 Å). Hf2 has 6 Si (2 at 2.70 and 4 at 2.79 Å) and 11 Hf at 3.16 to 3.66 Å. Si has 1 Si at 2.46 Å and 8 Hf (2 at 2.70, 2 at 2.78 and 4 at 2.79 Å).", "Formation energy: −0.792 eV per atom, from hcp Hf (space group P6_3/mmc) and Si (space group Fd-3m).", "Magnetism: no moments. No lower state came from starting with parallel spins. The first, coarse run had moments, which died in the relaxation.", "Band gap (rev-vdW-DF2): none, so it is a metal. The density of states at the Fermi level, averaged over about 0.1 eV, is 0.71 per eV per atom."]}, "run_times": {"this_calculation": ["VASP, rev-vdW-DF2 single point, 4 runs (10 atoms): from 39 s (24 k-points, spin-polarised, light settings) to 2.1 min (160 k-points, light settings) on 16 vCPUs (AMD EPYC), summing to 6.1 min.", "The learned potential PET-OMat, finite-difference Hessian to precondition DFT's relaxation, 2 runs (10 atoms): 11 to 15 s each on 4 vCPUs (Intel Xeon).", "VASP, rev-vdW-DF2 relaxation, 2 runs (10 atoms, 108 k-points, spin-polarised, 4 steps): 4.5 to 4.8 min each on 16 vCPUs (AMD EPYC).", "VASP, rev-vdW-DF2 single point with band energies (10 atoms, 252 k-points, bands at 88 k-points): 3.9 min on 16 vCPUs (AMD EPYC).", "Together these used 5.2 vCPU-hours."]}}